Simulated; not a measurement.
{"formula": "GdAl2", "space_group": "Fd-3m", "property": "relaxed structure and ground state", "method": {"name": "BEEF-vdW", "program": "VASP 6.6.1", "in_general": "The crystal is relaxed with density functional theory in VASP, a plane-wave PAW code, using BEEF-vdW, a nonlocal van der Waals functional that was trained on molecules, solids and surfaces, with spin. DFT starts from a learned potential's guess (PET-MAD or PET-OMat) where that lies near the starting structure, and from the starting structure too where the guess goes far. A few collinear magnetic orders are tried wherever a moment survives, and the relaxation keeps the starting symmetry unless such an order lowers it. All this is at 0 K, for perfectly ordered crystals, without zero-point energy, spin–orbit coupling or a Hubbard U. VASP gives the energies, forces and stresses, and our own optimiser moves the atoms and the cell, with the stress corrected for the finite cutoff."}, "values": {"volume_Å3_per_atom": 20.68, "density_g_per_cm3": 5.65, "formation_energy_eV_per_atom": -0.529, "band_gap_eV": 0.0, "magnetic_order": "ferromagnetic", "net_spin_moment_μB_per_formula_unit": 7.35, "largest_atomic_spin_moment_μB": 7.14}, "structure": {"origin_choice": 2, "cell": {"a": 7.917}, "sites": [["Gd", "8a", 0.125, 0.125, 0.125], ["Al", "16d", 0.5, 0.5, 0.5]], "relaxed_in": "BEEF-vdW", "starting_structure": "a calculated one from the Materials Project", "before_relaxation": {"space_group": "Fd-3m", "origin_choice": 2, "cell": {"a": 7.884}, "sites": [["Gd", "8a", 0.125, 0.125, 0.125], ["Al", "16d", 0.5, 0.5, 0.5]]}}, "notes_on_the_results": {"notes": ["Relaxed GdAl₂: space group Fd-3m, 6 atoms in the primitive cell, 20.68 Å³ per atom, 5.65 g/cm³", "Neighbours: Gd has 12 Al at 3.28 Å and 4 Gd at 3.43 Å. Al has 6 Al at 2.80 Å and 6 Gd at 3.28 Å [icosahedron].", "Formation energy: −0.529 eV per atom, from hcp Gd (space group P6_3/mmc, antiferromagnetic in BEEF-vdW, unlike the real metal) and fcc Al (space group Fm-3m).", "Magnetism: ferromagnetic, with a net moment of 7.35 μB per formula unit (μ₀M = 1.381 T). The moments within atomic spheres, whose radii are about 0.4 of each atom's shortest bond and so grow with it, are Gd 7.14 μB.", "This is the lowest state found from six collinear starts. On the structure relaxed from parallel spins, rougher runs with fewer k-points give the states these energies in meV per Gd, by the share of Gd–Gd pairs that are opposed: parallel, 0; 1/4 at 3.43 Å and 3/4 at 6.56 Å, +16.2; 1/4 at 3.43 Å and 7/12 at 6.56 Å, +17.6; half at 3.43 Å and half at 6.56 Å, +26; all at 3.43 Å and all at 6.56 Å, +31. With the full k-points, and relaxed only where that promised a gain, the best other state lies 16.9 meV per Gd higher. The list leaves out further states, from +38 up.", "Band gap (BEEF-vdW): none, so it is a metal. The density of states at the Fermi level, averaged over about 0.1 eV, is 0.62 per eV per atom. Its spin polarisation is 42%, in favour of the minority spin."]}, "run_times": {"this_calculation": ["VASP, BEEF-vdW single point, 10 runs (spin-polarised): from 29 s (6 atoms, 4×4×4 k-mesh, light settings) to 5.5 min (12 atoms, 256 k-points) on 16 vCPUs, summing to 18 min.", "VASP, BEEF-vdW single point (24 atoms, 64 k-points, spin-polarised, light settings): 7.1 min on 32 vCPUs (Intel Xeon).", "The learned potential PET-OMat, finite-difference Hessian to precondition DFT's relaxation (6 atoms): 10 s on 4 vCPUs (Intel Xeon).", "VASP, BEEF-vdW relaxation (6 atoms, 6×6×6 k-mesh, spin-polarised, 3 steps): 2.5 min on 16 vCPUs (AMD EPYC).", "VASP, BEEF-vdW single point with band energies (6 atoms, 8×8×8 k-mesh, bands at 45 k-points, spin-polarised): 92 s on 16 vCPUs (Intel Xeon).", "Together these used 9.7 vCPU-hours."]}}